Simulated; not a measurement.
{"formula": "LiIn5O8", "space_group": "F-43m", "property": "spin–orbit splittings at the band edges", "method": {"name": "r²SCAN with spin–orbit coupling", "program": "dft", "known_error": "In our tests on 11 semiconductors with no atom heavier than tellurium, r²SCAN's split-off energies were typically 5% under the measured ones (in Carrier and Wei, arXiv:cond-mat/0403409), while its gaps are usually too narrow, and its spin splittings have had only one test against measurement (Sakano et al., arXiv:1205.3005)."}, "notes": ["The bands, and so the gap, were made self-consistent with spin–orbit coupling, with no atom moved.", "The remaining notes are on the crystal's structure and ground state.", "The gap of an oxide of Zn, Cd, In or tetravalent Sn in r²SCAN is often half the real one."], "structure": {"cell": {"a": 9.034}, "sites": [["Li", "4a", 0, 0, 0], ["In", "4c", 0.25, 0.25, 0.25], ["In", "16e", 0.6283, 0.6283, 0.6283], ["O", "16e", 0.384, 0.384, 0.384], ["O", "16e", 0.8669, 0.8669, 0.8669]], "relaxed_in": "r²SCAN", "starting_structure": "a calculated one from the Alexandria database"}, "values": {"r²SCAN_gap_without_the_coupling_eV": 1.52, "r²SCAN_gap_with_the_coupling_eV": 1.52, "valence_top_at": "Γ", "conduction_bottom_at": "Γ", "valence_spin_splitting_meV": 0, "conduction_spin_splitting_meV": 0, "conduction_spin_splitting_coefficient_α_eV_Å": "under 0.05"}, "ground_state": {"method": "r²SCAN", "program": "dft", "energy_above_hull_meV_per_atom": 56, "magnetic_order": "none"}, "notes_on_the_results": {"notes": ["Without the coupling, the valence edge at Γ is a threefold level. With it, the second pair of levels there lies under 1 meV lower than the first, and the third 8.7 meV lower. The closest fit to one threefold level has a split-off energy of 8.7 meV. That doesn't count as a value, since without the coupling another level lies only 71 meV beyond it, and may be among those pairs.", "Without the coupling, the conduction edge isn't a threefold level that lies clear of the other bands, so it gets no split-off energy.", "Spins at the valence edge: the band's two branches lie within 1 meV of each other. At Γ the level is fourfold, or nearly, so no one linear coefficient describes it.", "Spins at the conduction edge: the band's two branches lie within 1 meV of each other. Near Γ they have no splitting that is linear in k, or one with a coefficient under 0.05 eV Å."]}, "run_times": {"this_property": ["r²SCAN+SOC single point with band energies (14 atoms, 4×4×4 k-mesh, with a search for the band edges over many further k-points): 17 s on 16 vCPUs (Intel Xeon)."]}}